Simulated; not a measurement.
{"formula": "Ag2WO4", "space_group": "Pnnm", "property": "point defect", "of": {"defect": "O vacancy", "site": ["O", "8h", 0.1857, 0.4228, 0.2637]}, "method": {"name": "HSE06 supercell at one k-point, with the atoms held where r²SCAN left them after a search in PBEsol, and corrected for its size", "program": "VASP 6.6.1, with our DFT code for the band gap and the permittivities, and pydefect 0.10.1 for the correction", "known_error": "Seven anion vacancies' levels were 0.5 eV from measured ones on average."}, "notes": ["Only the nearest neighbours are listed, so longer bonds may be left out.", "In such a compound of W, HSE06's gap may be too wide as well as too narrow, and the levels' depths err with it.", "The remaining notes are on the crystal's structure and ground state.", "r²SCAN puts Cu's and Ag's filled d levels too high, so such a compound's gap is typically 0.8 to 1.5 eV too narrow, and can close."], "caution": "Some of these results are doubtful; see the notes after them.", "values": {"host_band_gap_eV": 2.9, "stable_charges": [2, 0, -1], "transition_levels": [{"charges": "+2/0", "above_valence_band_eV": 1.82, "below_conduction_band_eV": 1.08}, {"charges": "0/-1", "above_valence_band_eV": 2.43, "below_conduction_band_eV": 0.47}]}, "structure": {"cell": {"a": 6.169, "b": 10.136, "c": 12.125}, "sites": [["Ag", "2a", 0, 0, 0], ["Ag", "2c", 0, 0.5, 0], ["Ag", "4e", 0, 0, 0.2818], ["Ag", "8h", 0.0117, 0.2456, 0.1491], ["W", "4f", 0, 0.5, 0.3558], ["W", "4g", 0.4858, 0.7262, 0], ["O", "4g", 0.2961, 0.3896, 0], ["O", "4g", 0.3391, 0.916, 0], ["O", "8h", 0.1655, 0.6535, 0.3896], ["O", "8h", 0.1823, 0.1748, 0.3867], ["O", "8h", 0.1857, 0.4228, 0.2637]], "relaxed_in": "r²SCAN", "starting_structure": "a calculated one from the Materials Project"}, "ground_state": {"method": "r²SCAN", "program": "our DFT code", "energy_above_hull_meV_per_atom": 0, "magnetic_order": "none"}, "notes_on_the_results": {"notes": ["Charges from +2 to −2 were calculated, in a supercell of 112 atoms whose images lie 11.9 Å apart. There, at one mean-value k-point, away from Γ, VASP relaxed 14 defect structures with PBEsol, and then, with r²SCAN, the best at each charge that the defect held. A relaxation stops, often at its first step in the second functional, once it is predicted to gain under 4 meV more in the first or 8 meV in the second, and that gain is counted. One that runs out of steps may have up to 50 meV left. The size correction (after Kumagai and Oba) uses a static permittivity taken as 13 to 24 by axis. In our DFT code's perturbation theory with r²SCAN a polar vibration is too near zero in frequency to fix the permittivity, and that vibration is taken as real and very soft. Of three sites it is on the one that is lowest at a charge of +2, by 0.15 and 0.41 eV in PBEsol. Its other charges were started only there, and on another site its levels may differ. Of the five sites that O has, only three were calculated.", "VASP then ran HSE06 on five of the defect's structures and on the perfect cell, with the atoms held. Those are the states that were stable in r²SCAN or might become so, and the hybrid hasn't tested any other charge. The valence-band top is the perfect cell's highest level, moved by r²SCAN's step from its k-point to the true top, and the gap of 2.9 eV is HSE06's by our DFT code. These values leave out spin–orbit coupling, which narrows the ground state's gap by 0.06 eV.", "As the Fermi level rises through the gap, the defect's charge goes from +2 to 0, then −1. (+2/0) lies 1.82 eV above the valence-band top and 1.08 eV below the conduction-band bottom. It takes more than one electron at once (negative U), and there the charge +1 lies 0.33 eV higher. (0/−1) lies 2.43 eV above the valence-band top and 0.47 eV below the conduction-band bottom.", "Counting from the valence-band top, the study from r²SCAN's energies, in the same gap, has (+2/0) at 1.76 eV; (0/−1) at 2.49 eV; (−1/−2) at 2.88 eV. Not all of that study's levels are settled.", "At a charge of +2, one O atom nearby moves 1.2 Å, to lie between two empty sites, and then has 1 W at 1.79 Å. At a charge of 0, one Ag atom nearby moves 1.0 Å towards the site, and then has 5 O at 2.41 to 2.94 Å, 2 Ag at 2.72 to 2.93 Å and 1 W at 2.89 Å, while one other Ag atom moves 0.8 Å towards the site. At a charge of −1, with one unpaired electron and 76% of the atoms' spin on one W, one Ag atom nearby moves 1.0 Å towards the site, and then has 4 O at 2.46 to 2.93 Å, 2 Ag at 2.73 to 2.86 Å and 1 W at 2.89 Å, while one other Ag atom moves 0.8 Å towards the site.", "The remaining notes are on the crystal's structure and ground state.", "The crystal's relaxation began in space group Pnn2 with 56 atoms in the primitive cell, and ended within 0.03 Å of the higher symmetry of space group Pnnm."]}, "run_times": {"this_property": ["Our DFT code, r²SCAN single point (56 atoms, 12 k-points): 41 s on 4 vCPUs (AMD EPYC).", "Our DFT code, r²SCAN single point (56 atoms, 48 k-points): 33 s on 16 vCPUs (AMD EPYC).", "Our DFT code, HSE06 single point with band energies (56 atoms, 8 k-points, bands at 3 k-points): 6.5 min on 32 vCPUs (AMD EPYC).", "Our DFT code, r²SCAN single point with band energies (56 atoms, 45 k-points, bands at 4 k-points): 31 s on 16 vCPUs (AMD EPYC).", "Our DFT code, r²SCAN DFPT Γ-point phonons, permittivity and Born charges with their ground state (56 atoms, 24 k-points, further k-points of its own for the field's response): 10 min on 16 vCPUs (AMD EPYC).", "Our DFT code, r²SCAN DFPT Γ-point phonons with their ground state (56 atoms, 90 k-points): 50 min on 16 vCPUs (Intel Xeon).", "pydefect, finite-size charge corrections, 20 runs: 2 to 3 s each on 4 vCPUs, summing to 47 s.", "Its runs, timed or not, include those on the perfect crystal, and the semilocal search for the defect's structures."]}}